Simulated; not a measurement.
{"formula": "Sc2CF2", "space_group": "P-3m1", "property": "self-trapping of a carrier as a small polaron", "of": {"carrier": "electron"}, "method": {"name": "r²SCAN+rVV10 supercell at one k-point, searched from several distortions in PBEsol, with the carrier's self-interaction avoided by taking its energy from an orbital of the distorted, neutral cell and its forces from a run with a twentieth of it, and corrected for the cell's size", "program": "VASP 6.6.1, with our DFT code for the permittivities, and pydefect 0.10.1 for the correction", "known_error": "In 34 cases in oxides and halides, of which only three were free holes, it agreed with measurement on whether a carrier traps itself."}, "notes": ["The remaining notes are on the crystal's structure and ground state.", "The gap in r²SCAN+rVV10 is typically 20 to 30% too narrow, by our tests."], "caution": "Some of these results are doubtful; see the notes after them.", "values": {"trapping_energy_eV": null}, "structure": {"cell": {"a": 3.302, "c": 6.435}, "sites": [["Sc", "2d", "1/3", "2/3", 0.1954], ["C", "1a", 0, 0, 0], ["F", "2d", "1/3", "2/3", 0.6367]], "relaxed_in": "r²SCAN+rVV10", "starting_structure": "a calculated one from the Open Quantum Materials Database"}, "ground_state": {"method": "r²SCAN+rVV10", "program": "our DFT code", "energy_above_hull_meV_per_atom": 0, "magnetic_order": "none"}, "notes_on_the_results": {"notes": ["The supercell has 90 atoms, and its images lie 9.9 Å apart. In that cell, at one mean-value k-point, away from Γ, VASP relaxed two starting distortions with PBEsol. In r²SCAN+rVV10, at that k-point, the undistorted cell's lowest empty orbital is 95% on Sc, counting only what lies within spheres about the atoms, which would miss much of it if it is s-like. The electron's level is the energy of the lowest empty orbital of the distorted, neutral cell.", "Self-trapping energy: not settled, since from one starting structure its level reached the other band edge, which a semilocal gap puts too near, and the method can't follow it there."]}, "run_times": {"this_property": ["Our DFT code, r²SCAN single point, 2 runs (5 atoms): 3 s (726 k-points) and 4 s (196 k-points) on 4 vCPUs (AMD EPYC).", "Our DFT code, r²SCAN single point with band energies, 2 runs (5 atoms, 196 k-points): 3 s (bands at 132 k-points) and 4 s (bands at 22 k-points) on 4 vCPUs (AMD EPYC).", "Our DFT code, r²SCAN DFPT Γ-point phonons, permittivity and Born charges with their ground state (5 atoms, 288 k-points, further k-points of its own for the field's response): 47 s on 4 vCPUs (Intel Xeon)."]}}